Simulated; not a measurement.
{"formula": "K2SnCl4·H2O", "space_group": "Pnma", "property": "orbital make-up of the electronic states", "method": {"name": "r²SCAN, with Löwdin's projections of the states", "program": "our DFT code", "known_error": "In our tests on 61 crystals, our DFT code and VASP agreed within 0.05 eV on a centre and 1 point on a share nine times in ten, but another choice of orbitals often changes a share by 10 to 60% of itself, and typically moves a centre by 0.1 eV, or by 0.3 for an early metal's d and 0.7 for a metal's p."}, "notes": ["Our DFT code projects the states on free atoms' orbitals, made orthogonal by Löwdin's method, and our own script averages over energy, so counts and shares are approximate.", "A shell's centre is the mean energy of the middle 80% of its filled states, over all its element's atoms, and its marks are the means around their 10% and 90% points. Its count includes its share of the bonds, so a formally empty shell has one too.", "What a shell has below the lowest energy that is counted, as in the 2s bands of N, O and F, is left out, so its count can be short.", "Energies are from the valence-band top, and states are counted down to −12 eV, or −17 for K 3p and Sn 5s. A shell may have gaps between its marks, so its centre is a mean and needn't be a level. Weight in a distant band can pull a mark far out, and the centre too.", "The shares of the highest filled and the lowest empty state are means over any states that are degenerate with them. Those within 0.3 eV can differ, since a flatter band nearby can outweigh that state.", "The rest of the states lies in shells that aren't named, such as most elements' outer s, or in no orbital, as between the atoms. Most metals' empty p shells aren't projected on, so their neighbours' counts and shares take in part of that weight.", "These states are calculated without spin–orbit coupling, which would split Sn 5p.", "The remaining notes are on the crystal's structure and ground state.", "The gap in r²SCAN is typically 20 to 30% too narrow, by our tests."], "values": {"filled_shells": {"K 3p": {"electrons_per_atom": 6.0, "centre_eV": -12.07, "lower_mark_eV": -12.1, "upper_mark_eV": -12.0}, "Sn 5s": {"electrons_per_atom": 1.9, "centre_eV": -4.12, "lower_mark_eV": -7.6, "upper_mark_eV": -0.1}, "Sn 5p": {"electrons_per_atom": 1.2, "centre_eV": -2.57, "lower_mark_eV": -3.3, "upper_mark_eV": -0.3}, "O 2p": {"electrons_per_atom": 5.0, "centre_eV": -4.33, "lower_mark_eV": -7.8, "upper_mark_eV": -1.9}, "H 1s": {"electrons_per_atom": 0.4, "centre_eV": -7.31, "lower_mark_eV": -7.8, "upper_mark_eV": -4.2}, "Cl 3p": {"electrons_per_atom": 5.6, "centre_eV": -1.94, "lower_mark_eV": -3.4, "upper_mark_eV": -1.1}}, "shares_within_0.3_eV_of_the_valence_band_top_percent": {"Cl 3p": 58, "Sn 5s": 29, "Sn 5p": 9, "O 2p": 1, "the rest": 2}, "shares_within_0.3_eV_of_the_conduction_band_bottom_percent": {"Sn 5p": 64, "Cl 3p": 13, "H 1s": 3, "Sn 5s": 2, "the rest": 17}, "shares_of_the_highest_filled_state_percent": {"Cl 3p": 60, "Sn 5s": 30, "Sn 5p": 8, "O 2p": 1, "the rest": 1}, "shares_of_the_lowest_empty_state_percent": {"Sn 5p": 66, "Cl 3p": 11, "H 1s": 3, "Sn 5s": 2, "the rest": 17}}, "structure": {"cell": {"a": 11.996, "b": 9.142, "c": 8.309}, "sites": [["K", "8d", 0.1856, 0.0189, 0.1411], ["Sn", "4c", 0.012, 0.25, 0.4923], ["O", "4c", 0.0434, 0.25, 0.0568], ["H", "4c", 0.0482, 0.25, 0.9405], ["H", "4c", 0.4639, 0.25, 0.4201], ["Cl", "4c", 0.27, 0.25, 0.4088], ["Cl", "4c", 0.3068, 0.25, 0.9024], ["Cl", "8d", 0.0564, 0.0544, 0.7062]], "relaxed_in": "r²SCAN", "starting_structure": "a measured one from the Crystallography Open Database"}, "ground_state": {"method": "r²SCAN", "program": "our DFT code", "energy_above_hull_meV_per_atom": 0, "magnetic_order": "none"}, "notes_on_the_results": {"notes": ["The highest energy at which K 3p holds most of the states is −11.90 eV, and the next band begins 4.05 eV above that."]}, "run_times": {"this_property": ["Our DFT code, r²SCAN single point with density of states (40 atoms, 3×3×3 k-mesh, 210-point k-mesh for the density of states): 75 s on 16 vCPUs (AMD EPYC)."]}}